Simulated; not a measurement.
{"formula": "PtGeO4", "space_group": "P2/m", "property": "relaxed structure and formation energy", "method": {"name": "r²SCAN", "program": "our DFT code", "known_error": "On oxides and halides in our tests, it missed measured formation enthalpies by 0.07 eV per atom and volumes by 1% on average. Its competing phases and elements may have used any of our builds. Put on one zero, their energies agreed within 0.13 meV per atom in nine of ten, but about one magnetic run in fifty ended in another state."}, "notes": ["The values with spin–orbit coupling rest on a further run, with no atom moved. All the others leave it out. In our tests on six compounds, our DFT code and VASP differed by 0.01 eV per atom on average in the coupling's effect on the formation energy.", "The hull is built from a list of measured and predicted phases of these elements, in the same method. Most of those were relaxed by a learned potential and then loosely by DFT, which in a few left the potential's cell as it was.", "In our tests the cohesive energies of 22 transition metals missed by 0.4 eV per atom on average, and a compound carries its elements' errors in proportion.", "A label such as O1 counts that element's sites, in the structure's order.", "The formation energy is relative to fcc Pt, diamond Ge and O₂ molecules."], "caution": "Some of these results are doubtful; see the notes after them.", "values": {"formation_energy_eV_per_atom": -1.18, "energy_above_hull_meV_per_atom": 41, "cohesive_energy_eV_per_atom": 4.67, "band_gap_eV": 0.39, "gap_is_direct": false, "least_direct_gap_eV": 0.5, "density_g_per_cm3": 9.08, "volume_Å3_per_atom": 10.11, "magnetic_order": "none", "formation_energy_with_spin_orbit_eV_per_atom": -1.198, "band_gap_with_spin_orbit_eV": 0.58, "least_direct_gap_with_spin_orbit_eV": 0.72, "dimensions_of_bonding": 3, "is_polar": false, "nearest_neighbours_Å": {"Ge–O": 1.88, "Pt–O": 1.99}, "neighbours": {"Pt": "6 O (4 at 1.99 and 2 at 2.00 Å) [PtO₆ octahedron, angles 81 to 99°]", "Ge": "6 O (2 at 1.88 and 4 at 1.92 Å) [GeO₆ octahedron, angles 76 to 104°]", "O1": "2 Ge at 1.92 Å and 1 Pt at 2.00 Å", "O2": "1 Ge at 1.88 Å and 2 Pt at 1.99 Å"}, "shortest_distances_of_other_pairs_Å": {"Pt–Pt": 3.03, "Ge–Ge": 3.03, "Pt–Ge": 3.5}, "lowest_mixture_of_other_formulas": [{"formula": "GeO2", "space_group": "P4_2/mnm", "share_of_atoms": 0.5, "formation_energy_eV_per_atom": -1.818, "structure_is_from": "the Materials Project"}, {"formula": "PtO2", "space_group": "Pnnm", "share_of_atoms": 0.5, "formation_energy_eV_per_atom": -0.625, "structure_is_from": "the Materials Project"}], "energy_above_that_mixture_meV_per_atom": 41}, "structure": {"cell": {"a": 4.441, "b": 3.027, "c": 4.512, "beta": 90.16}, "sites": [["Pt", "1a", 0, 0, 0], ["Ge", "1h", 0.5, 0.5, 0.5], ["O", "2m", 0.3041, 0, 0.6741], ["O", "2n", 0.2172, 0.5, 0.1892]], "relaxed_in": "r²SCAN", "before_relaxation": {"source": "a calculated one from the Open Quantum Materials Database", "space_group": "P2/m", "cell": {"a": 4.324, "b": 3.023, "c": 4.638, "beta": 90.13}, "sites": [["Pt", "1a", 0, 0, 0], ["Ge", "1h", 0.5, 0.5, 0.5], ["O", "2m", 0.2845, 0, 0.6578], ["O", "2n", 0.2407, 0.5, 0.17]]}}, "notes_on_the_results": {"notes": ["DFT reaches this structure both by itself and after a learned potential has taken the relaxation's first steps. No distortion of lower symmetry was looked for, except any that an order of spins or orbitals brings, so the crystal may be unstable against one.", "With a gap as narrow as this crystal's, r²SCAN can put the wrong valley lowest, as it does in Ge.", "Through its 6 O, Pt shares edges with 2 Pt, and corners with 8 Ge. Through its 6 O, Ge shares edges with 2 Ge, and corners with 8 Pt.", "Another structure of this formula, one from Alexandria in space group C2/m, lies 57 meV per atom above the crystal.", "No moments survive from a start with parallel spins.", "The band gap is indirect, from a point near k = (0.42, 0, −0.42) to the zone-boundary point k = (0.5, 0, −0.5). At their nearest, the two edges' k-points lie 0.17 Å⁻¹ apart. The least direct gap lies at a point near k = (0.45, 0, 0.43). Here k is in the reciprocal axes of the conventional cell.", "In r²SCAN, a gap as narrow as this crystal's is often half the real one, or less."]}, "run_times": {"relaxation_and_ground_state": ["The learned potential PET-MAD, first guess at the structure, which DFT may not use (6 atoms): 9 s on 4 vCPUs (Intel Xeon).", "Our DFT code, r²SCAN single point, 5 runs (6 atoms): from 5 s (180 k-points) to 8 s (576 k-points) on 4 vCPUs (AMD EPYC), summing to 36 s.", "Our DFT code, r²SCAN relaxation, 3 runs (6 atoms): from 6 s (144 k-points, 2 steps) to 14 s (280 k-points, 8 steps) on 4 vCPUs (AMD EPYC), summing to 28 s.", "Our DFT code, r²SCAN relaxation (6 atoms, 576 k-points, 5 steps): 9 s on 16 vCPUs (AMD EPYC).", "Our DFT code, r²SCAN single point with band energies, 5 runs (6 atoms, 350 k-points): from 5 s (bands at 16 k-points) to 9 s (bands at 483 k-points) on 4 vCPUs (AMD EPYC), summing to 32 s.", "Our DFT code, r²SCAN+SOC single point with band energies (6 atoms, 180 k-points, bands at 16 k-points): 12 s on 4 vCPUs (AMD EPYC).", "Our DFT code, r²SCAN+SOC single point with band energies (6 atoms, 180 k-points, with a search for the band edges over many further k-points): 5 s on 16 vCPUs (AMD EPYC).", "Together these used 12 vCPU-minutes."]}}